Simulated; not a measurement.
{"material": "amorphous Hf₅₂Ti₂₆Zr₂₂ oxide", "nominal_atomic_percent": {"Hf": 17.33, "O": 66.67, "Ti": 8.67, "Zr": 7.33}, "how_its_cells_were_made": "The learned potential PET-MAD-S 1.6 cooled 6 melts of about 100 atoms (starting temperature 4100 to 4500 K) at 91 to 99 K/ps, with its pressure corrected to DFT's, to 45% of their starting temperature, and then to 300 K in a few ps. VASP, in r²SCAN+rVV10 without spin, then relaxed each glass's atoms and volume at 0 K. Springs kept the hot anions from pairing. So fast a quench leaves more disorder than a real glass has, and the composition may really crystallise or unmix.", "cells": 6, "density": {"method": "The volume that VASP's r²SCAN+rVV10 gave after the learned potential's quench.", "known_error": "It was 4% from the measured density (root mean square) in 45 oxide glasses and dense films.", "g_per_cm3": 7.23}, "thermal_conductivity": {"method": "Calculated by the harmonic theory of Allen and Feldman, in r²SCAN+rVV10 without spin, by our plane-wave PAW DFT code. That relaxed each cell's atoms again at its volume, to 0.003 eV/Å, and found its force constants by perturbation theory, at 500 eV and Γ. They were interpolated to 4×4×4 wavevectors, with the long-ranged forces of the Born charges. A mode's diffusivity sums its couplings to the others by the heat flux, and we gave that sum's delta function a Gaussian's standard deviation of 1.2 meV, which is four spacings of the lower half of the modes. The modes have Bose–Einstein statistics, and the structure is frozen at every temperature. Anharmonicity, the long free paths of sound waves, any electrons' heat and a film's interfaces are left out.", "known_error": "It usually reads low, and it failed its check on films. For about 55 bulk oxide glasses at room temperature, it gave a median 0.8 of the measured value, and 0.65 to 1.1 for eight in ten. About a quarter of those were measured as diffusivities, which we multiplied by our own heat capacities. For 19 oxide and nitride films the median was 0.8 too, but that range was 0.5 to 1.6, and it predicted the changes between one laboratory's films no better than assuming none. In–Zn and In–Ga–Zn oxides read 0.45 to 0.75, and no oxide of Hf or Zr could be checked. Other temperatures are nearly unchecked, and the cold values can be much lower still, as Si₃N₄'s was at 100 K.", "numerical_tests": "In tests on three to fourteen oxide cells each, other k-points, a higher cutoff or HSE06 moved the value at 300 K by under 2%. Twice the atoms moved Al₂O₃'s by 2%, and SiO₂'s by −1 ± 8%. VASP's force constants, with our own sum, agreed within 3% in two cells.", "cautions": ["Some of these results are doubtful; see the notes after them."], "at_300_k_w_per_m_k": 0.9, "its_standard_error_over_the_cells": 0.02, "by_cell_at_300_k_w_per_m_k": {"1": 0.966, "2": 0.86, "3": 0.903, "4": 0.886, "5": 0.865, "6": 0.92}, "thermal_diffusivity_at_300_k_mm2_per_s": 0.35, "by_temperature_w_per_m_k": {"100 K": 0.41, "150 K": 0.588, "200 K": 0.725, "250 K": 0.827, "300 K": 0.9, "400 K": 0.993, "500 K": 1.04, "600 K": 1.08}, "notes_on_the_results": {"cautions": ["In cell 3, some interpolated modes away from Γ are imaginary, and are left out."]}}, "minimum_thermal_conductivity": {"method": "Cahill and Pohl's formula, for comparison, with the speeds of sound from Voigt's averages of VASP's r²SCAN+rVV10 elastic constants. For those a learned potential proposed how the ions follow a strain.", "known_error": "For about 75 oxides and nitrides, the value at 300 K was a median 1.0 times the measured one, and 0.7 to 1.6 for eight in ten. Such cells' Young's moduli average about a fifth under the measured ones, so the speeds are probably a tenth low.", "longitudinal_and_transverse_speeds_km_per_s": [5.21, 2.69], "at_300_k_w_per_m_k": 0.99, "at_high_temperature_w_per_m_k": 1.1}, "thermodynamics": {"method": "Our harmonic sums over the same r²SCAN+rVV10 modes of our DFT code, at constant volume.", "known_error": "They weren't checked against measurements. They leave out anharmonicity, expansion, the glass transition and the configurational entropy.", "heat_capacity_j_per_g_k": {"100 K": 0.14, "150 K": 0.216, "200 K": 0.277, "250 K": 0.322, "300 K": 0.356, "400 K": 0.398, "500 K": 0.423, "600 K": 0.437}, "vibrational_entropy_at_300_k_j_per_k_and_mole_of_atoms": 19.0, "zero_point_energy_mev_per_atom": 70.0}, "vibrations": {"method": "Our sums over the same harmonic r²SCAN+rVV10 modes and Allen–Feldman diffusivities of our DFT code, with the cells pooled. A participation ratio is 1 where all atoms share a mode's energy equally.", "known_error": "They weren't checked against measurements. In four cells of various glasses, VASP's wavenumbers agreed within about 5 cm⁻¹ (root mean square). So small a cell describes the lowest band poorly, and overstates a localised mode's participation ratio.", "columns": ["per cent of the modes", "their mean diffusivity in mm²/s", "per cent of the conductivity at 300 K", "their mean participation ratio at Γ", "per cent of the infrared intensity at Γ, by the Born charges of every cell"], "by_wavenumber_per_cm": {"0 to 50": [1.5, 0.918, 5.1, 0.16, 0.1], "50 to 100": [6.6, 0.503, 12.5, 0.21, 0.6], "100 to 150": [9.0, 0.384, 12.8, 0.25, 1.5], "150 to 200": [8.3, 0.357, 10.7, 0.34, 3.2], "200 to 250": [8.3, 0.323, 9.3, 0.39, 6.6], "250 to 300": [7.8, 0.304, 7.8, 0.4, 8.9], "300 to 350": [7.6, 0.311, 7.4, 0.38, 12.3], "350 to 400": [7.6, 0.297, 6.6, 0.39, 13.0], "400 to 450": [7.3, 0.318, 6.3, 0.37, 12.9], "450 to 500": [7.1, 0.32, 5.7, 0.37, 11.0], "500 to 550": [7.0, 0.296, 4.8, 0.33, 8.0], "550 to 600": [5.7, 0.301, 3.6, 0.31, 7.7], "600 to 650": [4.4, 0.297, 2.5, 0.3, 4.7], "650 to 700": [2.9, 0.328, 1.6, 0.29, 2.6], "700 to 750": [3.3, 0.331, 1.7, 0.28, 2.5], "750 to 800": [3.0, 0.255, 1.1, 0.21, 1.9], "800 to 850": [1.9, 0.189, 0.4, 0.12, 1.6], "850 to 900": [0.7, 0.103, 0.1, 0.05, 0.7], "900 to 950": [0.2, 0.079, 0.0, 0.04, 0.2]}}, "dielectric_response": {"method": "Perturbation theory in r²SCAN+rVV10 by our DFT code, on a shifted 2×2×2 mesh, with the ions' part from the harmonic modes at Γ. One soft mode can dominate that part in a cell, so these are medians over every cell.", "known_error": "These weren't themselves checked against measurements. In 356 oxide cells both constants were a median 2% above those of a method in VASP, whose static constant erred by about 25% against measured oxides. That one was 1.6 to 1.8 times too high for five of nine films with much La or Zr, and only 0.4 to 0.6 of the four highest measured constants, those of Nb₂O₅, SrTa₂O₆, LaLuO₃ and a bismuth borate.", "electronic_dielectric_constant": 4.72, "static_dielectric_constant": 22.5, "mean_born_charges_e": {"Hf": 5.12, "O": -2.53, "Ti": 4.87, "Zr": 5.26}}, "run_times": ["r²SCAN+rVV10 relaxation, perturbation theory with a field and Allen–Feldman sums in our DFT code, 6 runs (99 to 102 atoms): 668 to 911 s each on 16 vCPUs (AMD EPYC)."]}